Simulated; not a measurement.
{"formula": "Ac2ScMoO6", "space_group": "P2_1/c", "property": "magnetic ordering temperature, exchange couplings and magnons", "method": {"name": "r²SCAN+U (U = 2.7 eV on Mo) fit to collinear orders' energies, with a classical Monte Carlo", "program": "The DFT code and UppASD 6.0.2", "known_error": "On oxides and fluorides with a U it was mostly too low, and came within a quarter of the measured ordering temperature for 7 of 9 in our first test but only 1 of 11 in a second, where it gave 0.1 to 2 times the measured one, and it was far too high for a ferromagnetic iodide."}, "notes": ["These values belong to the calculated collinear order, which may well not be the real one, and another order would have others.", "The couplings are from the energies of collinear orders, with the relaxed crystal held. 17 runs were made, in cells of up to 40 atoms. The k-meshes have 16 to 36 points.", "The model leaves out anisotropy, which can hold a collinear order against a small gain.", "The Curie–Weiss temperature is much rougher than an ordering temperature, and can have the wrong sign where couplings compete.", "A coupling's neighbours are the number of such pairs that an atom of its first site has, on average.", "With the same couplings, quantum spins S would have mean-field and Curie–Weiss temperatures (S + 1)/S times as large as these classical ones.", "With a U the couplings and magnons may still be too strong. Classical spins order too low, which can hide that in the temperature.", "The values leave out spin–orbit coupling.", "The remaining notes are on the crystal's structure and ground state.", "The gap in r²SCAN+U may be too narrow, but a U on Mo or W can also open a gap in a crystal that is really a metal.", "r²SCAN+U can choose the wrong magnetic order, or give one to a crystal that really has none."], "caution": "Some of these results are doubtful; see the notes after them.", "structure": {"cell": {"a": 5.816, "b": 5.851, "c": 10.067, "beta": 125.18}, "sites": [["Sc", "2a", 0, 0, 0], ["Ac", "4e", 0.243, 0.0342, 0.7502], ["Mo", "2d", 0.5, 0, 0.5], ["O", "4e", 0.1673, 0.2149, 0.4562], ["O", "4e", 0.2428, 0.7114, 0.458], ["O", "4e", 0.3276, 0.0218, 0.2478]], "relaxed_in": "r²SCAN+U (U = 2.7 eV on Mo)", "starting_structure": "a calculated one from the Alexandria database"}, "values": {"neel_temperature_K": null, "mean_field_temperature_K": null, "curie_weiss_temperature_K": -55, "model_keeps_the_order": false, "magnon_bandwidth_meV": null, "mean_spins_with_what_they_induce_μB": {"Mo": 3.0}, "chief_couplings": [{"pair": "Mo–Mo", "distance_Å": 5.82, "neighbours": 4, "spins": "opposed", "J_meV": -1.17}, {"pair": "Mo–Mo", "distance_Å": 5.82, "neighbours": 4, "spins": "opposed", "J_meV": -1.14}, {"pair": "Mo–Mo", "distance_Å": 5.82, "neighbours": 2, "spins": "parallel", "J_meV": -0.83}, {"pair": "Mo–Mo", "distance_Å": 5.85, "neighbours": 2, "spins": "parallel", "J_meV": -1.33}, {"pair": "Mo–Mo", "distance_Å": 8.23, "neighbours": 2, "spins": "parallel", "J_meV": -0.1}, {"pair": "Mo–Mo", "distance_Å": 8.25, "neighbours": 2, "spins": "parallel", "J_meV": -0.23}]}, "ground_state": {"method": "r²SCAN+U", "program": "dft", "energy_above_hull_meV_per_atom": 0, "magnetic_order": "antiferromagnetic"}, "notes_on_the_results": {"notes": ["They are fitted to E = −Σ J e·e over pairs of unit vectors, so a positive J favours parallel spins. There are 6 couplings, out to 8.3 Å, which take in those of longer bonds. The fit has no separate term for one bond within that reach, at 8.25 Å, so its coupling is either missing or taken in by others. The fit misses the energies by 0.02 meV per spin, where those energies span 9.2 meV per spin.", "All of one atom's couplings add up to: Mo +4.25 meV. In such a sum each counts as positive where it favours this order. In the model, parallel spins lie 9.2 meV per spin above this order, with the structure held.", "Cooled in UppASD, the model ends in a spiral or canted state, 0.21 meV per spin below this order. That gain is 9.1% of the cooled state's energy. In that state the Mo–Mo pairs at 5.82 Å that are opposed in this order have a mean cosine of −0.70, and the Mo–Mo pairs at 5.85 Å that are parallel in this order have a mean cosine of 0.00.", "In a classical Monte Carlo (UppASD) the cooled state orders at 7.3 K, against 18 K in mean field. Since that state isn't the collinear order that was calculated, neither of its temperatures is given as a value. In one direction the order has next to no stiffness, so the Monte Carlo's figure depends much on the shape of the sample that was simulated, and isn't given as a value."]}, "run_times": {"this_property": ["r²SCAN+U single point, 16 runs (spin-polarised): from 18 s to 79 s (both of those: 40 atoms, 16 k-points) on 16 vCPUs, summing to 13 min.", "r²SCAN+U single point (20 atoms, 36 k-points, spin-polarised): 82 s on 4 vCPUs (Intel Xeon).", "UppASD, classical Heisenberg Monte Carlo temperature scan with the model's ground state (2 spins and 16 couplings per cell, supercells of some thousands of spins): 29 s on 16 vCPUs (AMD EPYC).", "Together these used 3.6 vCPU-hours."]}}